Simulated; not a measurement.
{"formula": "Ba3Au4", "space_group": "R-3", "property": "Bader charges", "method": {"name": "r²SCAN, with Bader's analysis of the density", "program": "our DFT code", "known_error": "In our tests on over 100 crystals, our DFT code's and VASP's mean charges of an element differed by 0.01 e in the median, and by about 0.3 e at most, in perchlorates, where our DFT code's match a calculation with all the electrons."}, "notes": ["Sites are numbered by element in the order of the structure's list, and are given only where an element's atoms differ by 0.05 e or more.", "A Bader charge is not an oxidation state: in a salt it's usually smaller, and in an alloy it also counts how the atoms share the space.", "Our own script averages the atoms' charges, and gives any maximum of the density on a bond between two like atoms of a non-metal or metalloid to those atoms.", "Electrons between the atoms, as in an electride, count as an atom's unless the density has a maximum there.", "The values leave out spin–orbit coupling."], "caution": "The crystal's structure or ground state is in some doubt; see the notes after the results.", "values": {"mean_charges_e": {"Ba": 1.3, "Au": -0.97}, "charges_of_unlike_sites_e": {"Au1": -0.99, "Au2": -0.93, "Au3": -0.98}, "mean_basin_volumes_Å3": {"Ba": 26.9, "Au": 33.6}}, "structure": {"cell": {"a": 15.003, "c": 6.617}, "sites": [["Ba", "18f", 0.0445, 0.2074, 0.2394], ["Au", "3a", 0, 0, 0], ["Au", "3b", 0, 0, 0.5], ["Au", "18f", 0.0529, 0.4459, 0.3911]], "relaxed_in": "r²SCAN", "starting_structure": "a calculated one, made by putting other elements into a structure from the Materials Project or the Crystallography Open Database and relaxing it with the learned potential PET-OMat"}, "ground_state": {"method": "r²SCAN", "program": "our DFT code", "energy_above_hull_meV_per_atom": 24, "magnetic_order": "none"}, "notes_on_the_results": {"notes": ["The remaining notes are on the crystal's structure and ground state.", "Another structure of this formula, one built by analogy with a form of Ba₃PdAu₃, in space group Immm, lies 22 meV per atom below the crystal."]}, "run_times": {"this_property": ["Our DFT code, r²SCAN single point with Bader charges (14 atoms, 250 k-points): 26 s on 16 vCPUs (Intel Xeon)."]}}